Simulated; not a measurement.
{"title": "Selective deposition: MoOF₄ [tetrafluorooxomolybdenum] on a layer of the inhibitor Hacac [acetylacetone (enol)] on bare TiN(100)", "layer": {"each_molecule_binds_by": "Hacac → C₅H₇O₂* + ½ H₂", "molecules_in_the_full_cell": 6, "molecules_per_nm2": 3.4, "note": "The layer is taken as given here, whether or not it would form and last at a process's temperature."}, "notation": "A star marks what is bound to the surface, and an inhibitor's group is written as its formula in square brackets.", "series": [{"series": "Selective deposition: MoOF₄ [tetrafluorooxomolybdenum] on a layer of Hacac [acetylacetone (enol)] on each surface", "what_changes": "the surface"}, {"series": "Selective deposition: each precursor on a layer of Hacac [acetylacetone (enol)] on bare TiN(100)", "what_changes": "the precursor"}, {"series": "Selective deposition: MoOF₄ [tetrafluorooxomolybdenum] on a layer of each inhibitor on bare TiN(100)", "what_changes": "the inhibitor"}], "method": {"slab": "The slab was cut from the bulk crystal, with 4 atomic layers. The lowest 2 are held at the bulk's places. Its pattern was then repeated in a wider cell. Learned potentials proposed the layer's packing. For this record DFT relaxed all but the 80 held atoms of the slab's 244 (Ti₈₀C₃₀H₄₂N₈₀O₁₂), in a periodic cell of 13.36 by 13.36 Å at 90° (1.78 nm²) that is 27.5 Å high. Those atoms and that height are the full layer's.", "dft": "Plane-wave PAW DFT, with a cutoff of 570 eV (around which the plane waves fade out), a 2×2 mesh of k-points shifted from Γ by 0.5 and 0.5 of a step, Gaussian smearing of 0.2 eV and a dipole correction. Each gas is one molecule in a box, at the same cutoff. Structures were converged on r²SCAN+rVV10's own forces, to 0.05 eV/Å, or at worst 0.1, unless a doubt says otherwise, by our optimiser, in which a learned potential only chooses the next point. Each energy is then a single point with a search for lower electronic states, magnetic ones included. The values in optB88-vdW and rev-vdW-DF2 are such single points on r²SCAN+rVV10's structures, and not those methods' own minima or saddles.", "search": "The structures were proposed by the potential PET-MAD (PET-MAD-S 1.6, learned from r²SCAN without spin), with D3(BJ) added. For binding, the whole precursor was dropped on the layer from up to 22 starts, and the lowest were briefly annealed with the layer. A reaction's own start counts as bound too, unless the potential's way in to it has a hump that would hinder it. A lower start behind such a hump is noted, or listed as a reaction if it binds by over 1.8 eV. Each search's energies count from the lowest, in DFT, of a few forms of the layer alone, among them any lower one that it had itself made. These reactions were searched, unless a note says otherwise: the sort that is fastest on the clean face and up to two others, at the roomiest places that the layer leaves, and the likeliest of a few sorts of attack on the inhibitor. For each, the precursor was lowered into the layer from up to 22 starts, held with its bonds half made, and annealed. The lowest structures were climbed to saddles, or scanned along those bonds. Where the top was low, the precursor was also drawn back out by stages, to look for a higher point on its way in. DFT then converged the best path's top and its products, but didn't follow the path between them. A saddle has a negative curvature in DFT along the reacting bonds, and may have soft unstable motions besides. Where none was reached, the top is a structure that springs held, without the springs' energy, which can lie above or below the true saddle. Where the way in has a top too, the values are for the one whose free energy at 500 K is estimated to be higher, and each rate takes whichever is higher by its own method and temperature. A second learned potential also annealed some of the best structures, and its structure is used where DFT found that clearly lower. A lower pose or path, or another reaction altogether, may exist.", "warnings": "The optimiser's points go through the program's interface for dynamics, which can warn of a trajectory's energy whenever the search jumps to an unrelated structure. A real change of electronic state at a given structure shows against its single point, and is then listed as a doubt.", "states": "All of these are r²SCAN+rVV10's, unless a key names another method. An atom's number is its place in the cell, and a bonded neighbour is any atom within about 1.3 times the sum of the covalent radii, which at a saddle can be a mere contact. Energies count from the surface before the step, with any arriving gas far away. Atoms' moments are Hirshfeld's. The dipole is the whole cell's, and is positive where its positive end is on top. The room above a site is the mean distance to the inhibitors' nearest heavy atom from points 1.5, 3 and 4.5 Å above it, each counted up to 6 Å. Positions are those of the precursor and the atoms that hold it, with the vacuum along +z.", "rates": "Rates are by transition-state theory, from each named method's energies on r²SCAN+rVV10's structures, with a value for each temperature. The spread is the range of the methods' logarithms. rev-vdW-DF2 and optB88-vdW are close kin, so their agreement shows little. Gases are ideal, with their translation, rigid rotation, symmetry number and spin. Vibrations from the clean face are r²SCAN+rVV10's harmonic ones for the same sort of state without the inhibitor, so they leave out any entropy that crowding takes. Estimated vibrations come from a rule of ours, which turns a gas's rigid motions into soft vibrations and is fitted to calculated ones, so their prefactors are only typical ones. On 919 calculated states, most of them outside that fit, it misses the free energy's thermal part by 12% on average (about 13-fold in a rate at 280 °C), and by far more with bulky ligands, so it's shifted to match a like calculated state where there is one. Every site is taken to cover 0.2 nm², to match the calculated one, to ignore its neighbours and to trap each molecule that strikes it while it's empty. Desorption follows from that by detailed balance. “At once” marks a constant over kT/h, about 10¹³ s⁻¹, where this theory fails and no spread is given. A reaction's rate is how fast an unreacted site is converted for good, if that were its only reaction. A product can fall back until its by-product leaves, or until a further step uses it up, which is assumed to take a second. Only the time that a site spends unreacted is counted, so a rate can exceed that step's. The rate includes the wait for a molecule, so it can't exceed the collisions, and methods that all reach that limit may still differ on the barrier. Tunnelling, other conformers and a weakly bound molecule's free gliding are left out, so the spread isn't the whole error. These are single steps on an ideal face, and not rates of growth."}, "known_errors": ["This method's transition states missed our check against measurements: r²SCAN+rVV10 put 18 of 19, mostly of small molecules on silicon and metals, lower against the gas than experiments do, and was off by 0.38 eV on average (76% of their mean size, or 3.7 decades in a rate at 250 °C), and rev-vdW-DF2 by 0.30 eV (59%). A second check judged r²SCAN+rVV10's mean errors by pass marks that we fixed beforehand. Its measurements are mostly of small molecules, and its desorptions mostly of weakly bound ones, near 200 K. The 55 free-energy barriers to desorption from metals were 22% off, mostly too high, which passes, but is no better than guessing one value for all (rev-vdW-DF2 was 30% off, mostly too low, and misses). Without Au and Ag r²SCAN+rVV10's error is 32%, which would miss. The 31 on bare oxides and graphite were 18% off, which passes (rev-vdW-DF2 was 29% off, and misses). The 20 prefactors of desorption were 1.5 decades off, mostly too high, which only just passes, but is no better than guessing one value for all. The 16 free-energy barriers to a first reaction on metals were 26% off, mostly too low, which misses (rev-vdW-DF2 was 26% off, mostly too low, and misses). The 14 free-energy barriers to a layer's decomposition on metals were 51% off, mostly too high, which misses, and is no better than guessing one value for all (rev-vdW-DF2 was 50% off, and misses). The worst was four times too high, in a perfect layer that left its fragments no free site, and 3 more layers gave no value. The 10 chances that a precursor reacts at a collision were 4.2 decades off, too high in 8, which misses, and is no better than guessing one value for all (rev-vdW-DF2 was 4.0 decades off, too high in 8, and misses). About half of those references are our estimates from the dose that saturates a face, whereas the calculation is for its best site. The 12 chances that H₂ or CH₄ reacts at a collision with a metal were 1.6 decades off, too high in 12, which passes (rev-vdW-DF2 was 1.0 decades off, too high in 10, and passes). The 43 full layers' densities were 27% off, which misses. On metals the outcome was right for 42 of 43 molecules that react on heating, and 18 of 27 that leave whole, which misses. Another 5 of its slowest cases hadn't ended. No rate was checked for a precursor of Mo, Ru or Hf, on a native oxide, or for any precursor on a layer.", "The layer is one packing in a small periodic cell, on an ideal slab, and a missing molecule repeats in every cell. A real layer has a range of gaps, and boundaries and dirt, and can spread aside to make room. A co-reactant can also change it, as by hydrolysing a silane's remaining ligands. So these numbers don't say whether a real film grows. No barrier in a layer has been checked against a measurement.", "Forty cases on layers were searched again, from another seed and with twice the effort. In r²SCAN+rVV10, 76 bound states moved by 0.06 eV on average (5% of the binding), and three were lower by 0.2 to 0.9 eV. 126 reactions' tops moved by 0.15 eV (13% of their mean distance from the gas's level): 12 were lower by 0.2 to 1.3 eV, and 14 higher by 0.2 to 1.0. So the fastest rate at 250 °C moved over a hundredfold on 17 of 75 faces. Both searches share their potentials and their rules for sites, and can miss the same path.", "Outside the rates, energies are electronic ones, extrapolated to no smearing, with no zero-point, thermal or entropy terms and no spin–orbit coupling. They hold for this slab and coverage, and the slab's size wasn't varied for this case.", "These are calculated steps on ideal slabs, and no forecast of whether or where a film grows, even where the methods agree. A rule that we built on such steps called 22 of 50 published cases of selective deposition rightly (44%), where always saying “no selectivity” gets 25."], "on_the_full_layer": {"the_layer_alone": {"room_above_the_roomiest_site_Å": 2.5, "work_function_eV": 2.56, "dipole_e_Å": -0.05}, "binding": {"doubts": ["Some of these results are doubtful; see the notes after them."], "value": {"quantity": "adsorption energy of the whole precursor, which is negative where it binds", "eV": {"r²SCAN+rVV10": -1.86, "optB88-vdW": -1.66, "rev-vdW-DF2": -1.43}, "agreement": "The slab's 3 methods with dispersion agree on the sign, and span 0.43 eV, or 23% of r²SCAN+rVV10's value."}, "held_by": "the charge that it has traded with the surface, with no bond or hydrogen bond, going by distances", "shortest_distances_Å": {"its F to an inhibitor's H": 2.15}, "height_of_its_Mo_above_the_undisturbed_layer's_highest_heavy_atom_Å": 2.6, "bader_charge_of_the_bound_molecule_e": -0.9, "notes": ["optB88-vdW's values are less sure, since the program warned of the bound precursor (density in vacuum).", "rev-vdW-DF2's values are less sure, since the program warned of the bound precursor (density in vacuum)."], "notes_on_the_results": {"doubts": ["The bound precursor is partly or wholly an ion, with no bond to the face or the layer. Such ions repel, so this binding holds only for about one to a cell, and doesn't show that they would fill the sites. No hybrid checked that transfer of charge, which semilocal functionals tend to overstate.", "The program warned of the electronic state or energy of the bound precursor (density in vacuum)."]}}, "reactions": [{"sort": "scission of its Mo–F bond", "equation": "MoOF₄ → MoOF₃* + F*", "outcome": "DFT converged a saddle, which in the learned potential leads from the whole precursor to the products. On the way in between the inhibitors, the potential found no hump that lay above both its own top of the reaction and a level 1.1 eV under the gas.", "values": [{"quantity": "energy of the saddle, from the layer and the gas apart", "eV": {"r²SCAN+rVV10": -0.4, "optB88-vdW": 0.03, "rev-vdW-DF2": 0.35}, "agreement": "The slab's 3 methods with dispersion disagree on the sign, and span 0.75 eV, or 188% of r²SCAN+rVV10's value."}, {"quantity": "barrier, from the bound precursor to the saddle", "eV": {"r²SCAN+rVV10": 1.45, "optB88-vdW": 1.7, "rev-vdW-DF2": 1.78}, "agreement": "The slab's 3 methods with dispersion span 0.33 eV, or 23% of r²SCAN+rVV10's value."}, {"quantity": "that top less the same reaction's on the clean face, each from its own reactants apart, in its own cell and at its own best site, which needn't be the same one", "eV": {"r²SCAN+rVV10": 3.65, "optB88-vdW": 3.58, "rev-vdW-DF2": 3.6}, "agreement": "The slab's 3 methods with dispersion agree on the sign, and span 0.07 eV, or 2% of r²SCAN+rVV10's value."}, {"quantity": "reaction energy with all the products on the surface, from the layer and the gas apart", "eV": {"r²SCAN+rVV10": -1.56, "optB88-vdW": -1.32, "rev-vdW-DF2": -1.05}, "agreement": "The slab's 3 methods with dispersion agree on the sign, and span 0.51 eV, or 33% of r²SCAN+rVV10's value."}], "states": [{"state": "the reaction's top", "energy_eV": -0.4, "lengths_Å": {"Mo245–F248": 2.59, "F248–Ti121": 1.98}, "height_of_its_Mo_above_the_undisturbed_layer's_highest_heavy_atom_Å": 0.5, "bonded_neighbours_Å": {"Ti121": "F248 1.98, N157 2.08, N156 2.10, N151 2.14, N150 2.15, N101 2.23", "Mo245": "O246 1.66, F250 1.87, F249 1.92, F247 1.92, C220 2.55", "F248": "Ti121 1.98"}, "bader_charges_e": {"Ti121": 2.04, "Mo245": 2.56, "F248": -0.76}, "moments_muB": {"cell": 1.01, "Ti121": 0.0, "Mo245": 0.86, "F248": 0.01}, "work_function_eV": 3.44, "dipole_e_Å": -0.94}, {"state": "the products on the surface", "energy_eV": -1.56, "lengths_Å": {"Mo245–F248": 4.92, "F248–Ti121": 1.82}, "height_of_its_Mo_above_the_undisturbed_layer's_highest_heavy_atom_Å": 1.2, "bonded_neighbours_Å": {"Ti121": "F248 1.82, N157 2.10, N156 2.12, N150 2.13, N151 2.13, N101 2.23", "Mo245": "O246 1.66, F250 1.90, F247 1.91, F249 1.92, C220 2.32, C221 2.46", "F248": "Ti121 1.82"}, "bader_charges_e": {"Ti121": 2.08, "Mo245": 2.47, "F248": -0.69}, "work_function_eV": 4.03, "dipole_e_Å": -1.52}], "positions_Å": {"the reaction's top": "N101 0.00 -0.01 10.29; Ti121 0.05 -0.04 12.53; N150 -1.98 0.66 12.34; N151 0.66 2.00 12.31; N156 -0.65 -2.02 12.37; N157 2.01 -0.67 12.29; C220 3.14 0.13 16.23; Mo245 0.73 0.03 17.04; O246 -0.92 -0.12 16.91; F247 1.24 -1.80 17.29; F248 0.31 -0.10 14.49; F249 0.87 1.94 17.03; F250 1.16 0.19 18.85"}}, {"sort": "an attack at the O that anchors the inhibitor, with a ligand going to the face's Ti", "equation": "[C₅H₇O₂]* + MoOF₄ → F* + [C₅H₇O₂]MoOF₃*", "outcome": "DFT converged a saddle, which in the learned potential leads from the whole precursor to the products. On the way in between the inhibitors, the potential found no hump that lay above both its own top of the reaction and a level 1.1 eV under the gas.", "values": [{"quantity": "energy of the saddle, from the layer and the gas apart", "eV": {"r²SCAN+rVV10": -0.39, "optB88-vdW": 0.01, "rev-vdW-DF2": 0.29}, "agreement": "The slab's 3 methods with dispersion disagree on the sign, and span 0.68 eV, or 174% of r²SCAN+rVV10's value."}, {"quantity": "barrier, from the bound precursor to the saddle", "eV": {"r²SCAN+rVV10": 1.46, "optB88-vdW": 1.67, "rev-vdW-DF2": 1.72}, "agreement": "The slab's 3 methods with dispersion span 0.26 eV, or 18% of r²SCAN+rVV10's value."}, {"quantity": "reaction energy with all the products on the surface, from the layer and the gas apart", "eV": {"r²SCAN+rVV10": -1.2, "optB88-vdW": -0.83, "rev-vdW-DF2": -0.56}, "agreement": "The slab's 3 methods with dispersion agree on the sign, and span 0.64 eV, or 53% of r²SCAN+rVV10's value."}], "states": [{"state": "the reaction's top", "energy_eV": -0.39, "lengths_Å": {"Mo245–O191": 2.14, "F247–Ti140": 1.84, "Mo245–F247": 2.85}, "height_of_its_Mo_above_the_undisturbed_layer's_highest_heavy_atom_Å": -0.2, "bonded_neighbours_Å": {"Ti140": "F247 1.84, N142 2.09, N158 2.10, N146 2.14, N145 2.15, N120 2.21", "O191": "C190 1.35, Ti139 2.06, Mo245 2.14", "Mo245": "O246 1.67, O191 2.14, F248 1.88, F250 1.92, F249 1.92, C190 2.15", "F247": "Ti140 1.84"}, "bader_charges_e": {"Ti140": 2.07, "O191": -1.19, "Mo245": 2.62, "F247": -0.7}, "work_function_eV": 3.64, "dipole_e_Å": -1.14}, {"state": "the products on the surface", "energy_eV": -1.2, "lengths_Å": {"Mo245–O191": 2.12, "F247–Ti140": 1.8, "Mo245–F247": 4.06}, "height_of_its_Mo_above_the_undisturbed_layer's_highest_heavy_atom_Å": 0.3, "bonded_neighbours_Å": {"Ti140": "F247 1.80, N142 2.11, N158 2.11, N146 2.12, N145 2.15, N120 2.22", "O191": "C190 1.38, Mo245 2.12, Ti139 2.30", "Mo245": "O246 1.67, O191 2.12, F250 1.89, F248 1.92, F249 1.98, C190 2.08", "F247": "Ti140 1.80"}, "bader_charges_e": {"Ti140": 2.07, "O191": -1.15, "Mo245": 2.61, "F247": -0.67}, "work_function_eV": 3.79, "dipole_e_Å": -1.29}]}], "not_searched": ["The clean face's reaction MoOF₄ → MoF₄* + O* wasn't searched here."], "note_on_the_rates": "They have each molecule wait as the bound ion, whose coverage isn't known. For the gas meeting an empty site, which is an upper limit, the fastest has a log10 rate of 0.0 per site per second at 250 °C in r²SCAN+rVV10.", "rates": {"celsius": [250, 400, 550], "gas_pressure_Pa": 10, "log10_collisions_with_a_site_per_second": [4.2, 4.2, 4.1], "the_whole_molecule": {"vibrations": "estimated", "entropy_of_adsorption_J_per_mol_K_at_400_C_and_1_bar": -153, "desorption": {"log10_prefactor_per_second_at_400_C": 15.9, "arrhenius_activation_energy_eV_at_400_C": {"r²SCAN+rVV10": 1.71, "rev-vdW-DF2": 1.29, "optB88-vdW": 1.52}, "log10_rate_constant_per_second": {"r²SCAN+rVV10": [-0.6, 3.1, 5.4], "rev-vdW-DF2": [3.5, 6.3, 8.0], "optB88-vdW": [1.3, 4.6, 6.6], "spread": [4.1, 3.2, 2.6]}}, "log10_share_of_sites_taken_if_it_did_not_react": {"r²SCAN+rVV10": [0.0, 0.0, -1.3], "rev-vdW-DF2": [-0.1, -2.1, -3.9], "optB88-vdW": [0.0, -0.5, -2.5], "spread": [0.1, 2.1, 2.6]}}, "reactions": [{"equation": "MoOF₄ → MoOF₃* + F*", "note": "By r²SCAN+rVV10 at 250 °C its product mostly falls back, so its rate rests on the assumed further step, and would be higher if that is quicker.", "vibrations": "from the clean face and estimated", "over_its_transition_state_from_the_bound_molecule": {"log10_prefactor_per_second_at_400_C": 10.8, "arrhenius_activation_energy_eV_at_400_C": {"r²SCAN+rVV10": 1.43, "rev-vdW-DF2": 1.76, "optB88-vdW": 1.67}, "log10_rate_constant_per_second": {"r²SCAN+rVV10": [-3.0, 0.1, 2.0], "rev-vdW-DF2": [-6.2, -2.4, 0.0], "optB88-vdW": [-5.3, -1.7, 0.5], "spread": [3.2, 2.5, 2.0]}}, "log10_reverse_rate_constant_per_second": {"r²SCAN+rVV10": [1.8, 4.3, 5.9], "rev-vdW-DF2": [-0.5, 2.5, 4.4], "optB88-vdW": [0.0, 2.8, 4.7], "spread": [2.3, 1.8, 1.5]}, "log10_rate_of_first_reaching_its_product_per_site_per_second": {"r²SCAN+rVV10": [-3.0, 0.1, 0.7], "rev-vdW-DF2": [-6.2, -4.5, -3.9], "optB88-vdW": [-5.3, -2.3, -1.9], "spread": [3.2, 4.6, 4.6]}, "log10_rate_per_site_per_second_if_it_were_the_only_reaction": {"r²SCAN+rVV10": [-4.8, -4.2, -5.1], "rev-vdW-DF2": [-6.3, -7.0, -8.3], "optB88-vdW": [-5.6, -5.1, -6.6], "spread": [1.5, 2.8, 3.2]}}, {"equation": "[C₅H₇O₂]* + MoOF₄ → F* + [C₅H₇O₂]MoOF₃*, where the inhibitor's group is in square brackets", "note": "By r²SCAN+rVV10 at 250 °C its product mostly falls back, so its rate rests on the assumed further step, and would be higher if that is quicker.", "vibrations": "estimated", "over_its_transition_state_from_the_bound_molecule": {"log10_prefactor_per_second_at_400_C": 10.8, "log10_rate_constant_per_second": {"r²SCAN+rVV10": [-3.1, 0.0, 2.0], "rev-vdW-DF2": [-5.6, -1.9, 0.4], "optB88-vdW": [-5.1, -1.5, 0.7], "spread": [2.5, 1.9, 1.6]}}, "log10_rate_per_site_per_second_if_it_were_the_only_reaction": {"r²SCAN+rVV10": [-8.2, -6.9, -7.3], "rev-vdW-DF2": [-10.4, -10.7, -11.3], "optB88-vdW": [-10.0, -8.8, -9.6], "spread": [2.2, 3.8, 4.0]}}]}}, "on_the_layer_with_one_molecule_missing": {"doubts": ["Some of these results are doubtful; see the notes after them."], "the_layer_alone": {"room_above_the_roomiest_site_Å": 2.8, "work_function_eV": 2.59, "dipole_e_Å": -0.07}, "binding": {"value": {"quantity": "adsorption energy of the whole precursor, which is negative where it binds", "eV": {"r²SCAN+rVV10": -3.64, "optB88-vdW": -3.18, "rev-vdW-DF2": -2.81}, "agreement": "The slab's 3 methods with dispersion agree on the sign, and span 0.83 eV, or 23% of r²SCAN+rVV10's value."}, "held_by": "bonding of its O to the face's Ti, bonding of its F to the face's Ti, bonding of its Mo to the face's N and bonding of its Mo to an inhibitor's O", "shortest_distances_Å": {"its F to the face's Ti": 1.98, "its O to the face's Ti": 1.81}, "height_of_its_Mo_above_the_undisturbed_layer's_highest_heavy_atom_Å": -2.1, "bader_charge_of_the_bound_molecule_e": -1.66, "notes": ["rev-vdW-DF2's values are less sure, since the program warned of the layer alone (density in vacuum)."]}, "reactions": [{"sort": "scission of its Mo–F bond", "equation": "MoOF₄ → MoOF₃* + F*", "outcome": "DFT converged a saddle, which in the learned potential leads from the whole precursor to the products. On the way in between the inhibitors, the potential found no hump that lay above both its own top of the reaction and a level 1.1 eV under the gas.", "values": [{"quantity": "energy of the saddle, from the layer and the gas apart", "eV": {"r²SCAN+rVV10": -3.55, "optB88-vdW": -3.07, "rev-vdW-DF2": -2.68}, "agreement": "The slab's 3 methods with dispersion agree on the sign, and span 0.87 eV, or 25% of r²SCAN+rVV10's value."}, {"quantity": "barrier, from the bound precursor to the saddle", "eV": {"r²SCAN+rVV10": 0.09, "optB88-vdW": 0.1, "rev-vdW-DF2": 0.13}, "agreement": "The slab's 3 methods with dispersion span 0.04 eV, about a value near zero."}, {"quantity": "that top less the same reaction's on the clean face, each from its own reactants apart, in its own cell and at its own best site, which needn't be the same one", "eV": {"r²SCAN+rVV10": 0.5, "optB88-vdW": 0.47, "rev-vdW-DF2": 0.56}, "agreement": "The slab's 3 methods with dispersion agree on the sign, and span 0.09 eV, or 18% of r²SCAN+rVV10's value."}, {"quantity": "reaction energy with all the products on the surface, from the layer and the gas apart", "eV": {"r²SCAN+rVV10": -5.45, "optB88-vdW": -4.94, "rev-vdW-DF2": -4.57}, "agreement": "The slab's 3 methods with dispersion agree on the sign, and span 0.88 eV, or 16% of r²SCAN+rVV10's value."}], "notes": ["rev-vdW-DF2's values are less sure, since the program warned of the layer alone (density in vacuum)."], "states": [{"state": "the reaction's top", "energy_eV": -3.55, "lengths_Å": {"Mo231–F234": 2.52, "Mo231–Ti131": 2.73, "F234–Ti137": 2.0}, "height_of_its_Mo_above_the_undisturbed_layer's_highest_heavy_atom_Å": -2.1, "bonded_neighbours_Å": {"Ti131": "O232 1.94, N154 2.11, N155 2.12, N149 2.13, N148 2.15, N111 2.20", "Ti137": "F234 2.00, F235 2.12, N158 2.11, N154 2.16, N155 2.20, N142 2.21, N117 2.45", "Mo231": "O232 1.82, O181 2.23, F236 1.95, F235 2.04, F233 2.20, F234 2.52, N154 2.15", "F234": "Ti137 2.00, Mo231 2.52"}, "bader_charges_e": {"Ti131": 1.95, "Ti137": 1.93, "Mo231": 2.1, "F234": -0.73}, "work_function_eV": 3.15, "dipole_e_Å": -0.65}, {"state": "the products on the surface", "energy_eV": -5.45, "lengths_Å": {"Mo231–F234": 4.54, "Mo231–Ti131": 2.7, "F234–Ti137": 3.53}, "height_of_its_Mo_above_the_undisturbed_layer's_highest_heavy_atom_Å": -2.2, "bonded_neighbours_Å": {"Ti131": "O232 1.90, N154 2.12, N155 2.13, N149 2.14, N148 2.14, N111 2.22", "Ti137": "F235 2.02, N155 2.11, N142 2.12, N158 2.14, N154 2.14, N117 2.17", "Mo231": "O232 1.85, O181 2.17, F236 1.97, F235 2.02, F233 2.09, N154 2.09", "F234": "Ti140 1.81"}, "bader_charges_e": {"Ti131": 1.95, "Ti137": 1.87, "Mo231": 2.06, "F234": -0.68}, "work_function_eV": 3.14, "dipole_e_Å": -0.64}], "positions_Å": {"the reaction's top": "N111 8.01 10.70 10.24; N117 9.36 8.02 10.27; Ti130 5.27 9.36 12.39; Ti131 8.04 10.67 12.44; Ti137 9.41 8.00 12.71; N142 8.67 5.98 12.20; N148 6.01 11.36 12.28; N149 8.67 12.70 12.30; N154 7.39 8.67 12.36; N155 10.05 10.04 12.22; N158 11.38 7.35 12.31; O181 6.75 6.89 14.53; Mo231 7.83 8.84 14.45; O232 7.83 10.66 14.37; F233 5.67 9.23 14.32; F234 9.38 6.85 14.36; F235 9.86 9.04 14.51; F236 8.10 8.75 16.39"}}], "not_searched": ["No further reaction was searched, since in the learned potential the precursor reacts freely with the face itself."], "note_on_the_rates": "The bound precursor hardly leaves at these temperatures, so its metal is taken up however slowly it then reacts.", "rates": {"celsius": [250, 400, 550], "gas_pressure_Pa": 10, "log10_collisions_with_a_site_per_second": [4.2, 4.2, 4.1], "the_whole_molecule": {"vibrations": "estimated", "entropy_of_adsorption_J_per_mol_K_at_400_C_and_1_bar": -200, "desorption": {"log10_prefactor_per_second_at_400_C": 18.4, "arrhenius_activation_energy_eV_at_400_C": {"r²SCAN+rVV10": 3.58, "rev-vdW-DF2": 2.75, "optB88-vdW": 3.11}, "log10_rate_constant_per_second": {"r²SCAN+rVV10": [-16.1, -8.4, -3.5], "rev-vdW-DF2": [-8.2, -2.2, 1.5], "optB88-vdW": [-11.6, -4.9, -0.7], "spread": [7.9, 6.2, 5.0]}}, "log10_share_of_sites_taken_if_it_did_not_react": {"r²SCAN+rVV10": [0.0, 0.0, 0.0], "rev-vdW-DF2": [0.0, 0.0, 0.0], "optB88-vdW": [0.0, 0.0, 0.0], "spread": [0.0, 0.0, 0.0]}}, "reactions": [{"equation": "MoOF₄ → MoOF₃* + F*", "vibrations": "from the clean face and estimated", "over_its_transition_state_from_the_bound_molecule": {"log10_prefactor_per_second_at_400_C": 13.2, "arrhenius_activation_energy_eV_at_400_C": {"r²SCAN+rVV10": 0.15, "rev-vdW-DF2": 0.19, "optB88-vdW": 0.16}, "log10_rate_constant_per_second": {"r²SCAN+rVV10": [11.8, 12.1, 12.3], "rev-vdW-DF2": [11.4, 11.8, 12.1], "optB88-vdW": [11.7, 12.0, 12.3], "spread": [0.4, 0.3, 0.2]}}, "log10_reverse_rate_constant_per_second": {"r²SCAN+rVV10": [-5.3, -1.3, 1.3], "rev-vdW-DF2": [-5.3, -1.2, 1.4], "optB88-vdW": [-5.1, -1.1, 1.5], "spread": [0.2, 0.2, 0.2]}, "log10_chance_that_a_colliding_molecule_reacts_before_it_leaves": {"r²SCAN+rVV10": [0.0, 0.0, 0.0], "rev-vdW-DF2": [0.0, 0.0, 0.0], "optB88-vdW": [0.0, 0.0, 0.0], "spread": [0.0, 0.0, 0.0]}, "log10_rate_per_site_per_second": {"r²SCAN+rVV10": [4.2, 4.2, 4.1], "rev-vdW-DF2": [4.2, 4.2, 4.1], "optB88-vdW": [4.2, 4.2, 4.1], "spread": [0.0, 0.0, 0.0]}}]}, "notes_on_the_results": {"doubts": ["The program warned of the electronic state or energy of the layer alone (density in vacuum)."]}}, "run_times": ["annealing of the layer with the learned potential PET-MAD and D3(BJ), 2 runs (230 to 244 atoms): 505 to 510 s each on 16 vCPUs (Intel Xeon).", "search for the precursor's poses on the layer with the learned potential PET-MAD and D3(BJ), 2 runs (236 to 250 atoms): 1,142 to 1,417 s each on 16 vCPUs (AMD EPYC).", "search for the precursor's reaction in the layer with the learned potential PET-MAD and D3(BJ), 3 runs (236 to 250 atoms): 2,291 to 3,709 s each on 16 vCPUs (AMD EPYC, Intel Xeon).", "r²SCAN+rVV10 relaxation of a molecule in the DFT code, with the learned potential PET-MAD choosing the steps (6 atoms): 30 s on 8 vCPUs (AMD EPYC).", "r²SCAN+rVV10 single point of a molecule in the DFT code, with a search for lower electronic states (6 atoms): 47 s on 8 vCPUs (AMD EPYC).", "r²SCAN+rVV10 relaxation, with the learned potential PET-MAD choosing the steps, 13 runs (230 to 250 atoms): 123 to 2,076 s each on 16 vCPUs (AMD EPYC, Intel Xeon).", "anneals by molecular dynamics, and relaxations with a learned potential, and not DFT, 7 runs (236 to 250 atoms): 90 to 209 s each on one shared H100.", "a run of the DFT code that needed more memory, 14 runs (244 to 250 atoms): 292 to 2,599 s each on 16 vCPUs (AMD EPYC, Intel Xeon).", "r²SCAN+rVV10 single point, with a search for lower electronic states, 8 runs (244 to 250 atoms): 561 to 2,825 s each on 32 vCPUs (AMD EPYC, Intel Xeon).", "r²SCAN+rVV10 relaxation, with the learned potential PET-MAD choosing the steps (250 atoms): 1,326 s on 32 vCPUs (Intel Xeon).", "r²SCAN+rVV10 search for a saddle in the DFT code, with the learned potential PET-MAD choosing the steps, 4 runs (236 to 250 atoms): 570 to 12,464 s each on 16 vCPUs (AMD EPYC, Intel Xeon).", "r²SCAN+rVV10 search for a saddle in the DFT code, with the learned potential PET-MAD choosing the steps (250 atoms): 3,145 s on 32 vCPUs (AMD EPYC).", "rev-vdW-DF2 single point, with a search for lower electronic states, 6 runs (244 to 250 atoms): 240 to 1,053 s each on 32 vCPUs (AMD EPYC, Intel Xeon).", "optB88-vdW single point, with a search for lower electronic states, 6 runs (244 to 250 atoms): 301 to 1,524 s each on 32 vCPUs (AMD EPYC, Intel Xeon).", "rev-vdW-DF2 single point of a molecule in the DFT code, with a search for lower electronic states (6 atoms): 29 s on 8 vCPUs (AMD EPYC).", "optB88-vdW single point of a molecule in the DFT code, with a search for lower electronic states (6 atoms): 25 s on 8 vCPUs (AMD EPYC).", "r²SCAN+rVV10 single point, with a search for lower electronic states, 4 runs (230 to 236 atoms): 1,300 to 3,588 s each on 16 vCPUs (AMD EPYC, Intel Xeon).", "rev-vdW-DF2 single point, with a search for lower electronic states, 4 runs (230 to 236 atoms): 435 to 1,338 s each on 16 vCPUs (AMD EPYC, Intel Xeon).", "optB88-vdW single point, with a search for lower electronic states, 4 runs (230 to 236 atoms): 1,095 to 2,933 s each on 16 vCPUs (Intel Xeon)."]}